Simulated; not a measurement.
{"series": "Sb adatoms on Ge(100), with different endings", "what_changes": "the surface's ending", "about": "These values are gathered from the members' own records, and the series may have further members that aren't given here. A pair of members is compared in the methods that have both. The methods disagree on it if two put it in opposite orders, each by more than any stated margin, and it's otherwise too close to tell if one is within that margin. Signs are counted likewise. A percentage is null where the mean size is within the margin. Agreement between methods doesn't show that they're right.", "quantities": [{"quantity": "adsorption energy, in eV", "methods_and_checks": ["Plane-wave PAW in the DFT code. Sites and paths were searched on a learned potential that was corrected to each member's first method, and were converged in every semilocal one, while any hybrid's values are single points. An adsorption energy is from the clean slab and the free atom, and is negative where the atom binds. Against 26 measured adsorption energies of metal atoms, nearly all on metals, r²SCAN+rVV10's median error is 26% (0.53 eV; always guessing the measured median gives 15%), and it binds too strongly in 21. That misses our mark of 10%."], "members": [{"member": "Ge(100)-(2×1), with one H on each dimer atom", "note": "Its own record lists a doubt. The search's lowest site opens no bond of the surface's caps. A separate start, with the atom inside one of the surface's bonds to H, ended with one Ge–H bond open, 0.55 eV higher in r²SCAN+rVV10. That is only a local minimum, and other such structures, which can be far lower, weren't sought.", "r²SCAN+rVV10": -2.189, "rev-vdW-DF2": -2.263, "PBEsol": -2.266, "HSE06+D3(BJ)": -2.336}, {"member": "bare Ge(100), with buckled dimers (p(2×2))", "note": "Its own record lists a doubt, and the adatom is only metastable on the surface. A rearranged structure has an adsorption energy of -2.90 eV in r²SCAN+rVV10.", "r²SCAN+rVV10": -2.639, "rev-vdW-DF2": -2.796, "PBEsol": -2.85, "HSE06+D3(BJ)": -2.692}], "agreement": {"margin": 0.02, "all methods": {"on_each_member's_sign": {"agree": 2, "disagree": 0}, "on_each_pair's_order": {"agree": 1, "disagree": 0}}, "rev-vdW-DF2 against r²SCAN+rVV10": {"on_each_member's_sign": {"agree": 2, "disagree": 0}, "on_each_pair's_order": {"agree": 1, "disagree": 0}, "mean_difference": -0.115, "mean_absolute_difference_as_percent_of_the_mean_size": 4.8, "mean_absolute_difference_in_changes_between_members_as_percent_of_their_mean_size": 18.4}, "PBEsol against r²SCAN+rVV10": {"on_each_member's_sign": {"agree": 2, "disagree": 0}, "on_each_pair's_order": {"agree": 1, "disagree": 0}, "mean_difference": -0.144, "mean_absolute_difference_as_percent_of_the_mean_size": 6.0, "mean_absolute_difference_in_changes_between_members_as_percent_of_their_mean_size": 29.8}, "HSE06+D3(BJ) against r²SCAN+rVV10": {"on_each_member's_sign": {"agree": 2, "disagree": 0}, "on_each_pair's_order": {"agree": 1, "disagree": 0}, "mean_difference": -0.1, "mean_absolute_difference_as_percent_of_the_mean_size": 4.1, "mean_absolute_difference_in_changes_between_members_as_percent_of_their_mean_size": 20.9}}}]}